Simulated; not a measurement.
{"formula": "Rb3FeS3", "space_group": "Cmce", "property": "relaxed structure and formation energy", "method": {"name": "r²SCAN+rVV10", "program": "dft"}, "notes": ["A learned potential took the relaxation's first steps, and DFT finished it. No distortion of lower symmetry was looked for, except any that an order of spins or orbitals brings, so the crystal may be unstable against one.", "The hull is built from a list of measured and predicted phases of these elements, in the same method. Most of those were relaxed by a learned potential and then loosely by DFT, which in a few left the potential's cell as it was.", "In our tests the cohesive energies of 22 transition metals missed by 0.4 eV per atom on average, and a compound carries its elements' errors in proportion.", "A label such as Rb1 counts that element's sites, in the structure's order.", "The formation energy is relative to bcc Rb, ferromagnetic bcc Fe and orthorhombic S₈.", "Our list of phases has no other structure of this formula, so none was compared.", "Its gap is called direct or indirect in the zone of the magnetic cell, which is twice as large as the crystal's primitive cell and folds its bands.", "Without a U, the gap in r²SCAN+rVV10 of a compound with moments on an open d shell can be several times too narrow.", "r²SCAN+rVV10 can choose the wrong magnetic order, or give one to a crystal that really has none."], "values": {"formation_energy_eV_per_atom": -1.192, "energy_above_hull_meV_per_atom": 0, "cohesive_energy_eV_per_atom": 3.57, "band_gap_eV": 1.61, "gap_is_direct": true, "least_direct_gap_eV": 1.61, "density_g_per_cm3": 3.25, "volume_Å3_per_atom": 29.83, "magnetic_order": "antiferromagnetic", "kind_of_order_is_decided_in_this_method": true, "net_moment_μB_per_formula_unit": 0.0, "dimensions_of_bonding": 3, "is_polar": false, "nearest_neighbours_Å": {"Fe–S": 2.25, "Rb–S": 3.21}, "neighbours": {"Rb1": "5 S at 3.21 to 3.40 Å", "Rb2": "6 S at 3.30 to 3.55 Å and 1 Fe at 3.46 Å", "Fe": "4 S (2 at 2.25 and 2 at 2.29 Å) [FeS₄ tetrahedron, angles 100 to 113°]", "S1": "2 Fe at 2.29 Å (80° apart) and 5 Rb at 3.21 to 3.53 Å", "S2": "1 Fe at 2.25 Å and 6 Rb at 3.26 to 3.55 Å"}, "shortest_distances_of_other_pairs_Å": {"Fe–Fe": 2.94, "Rb–Rb": 3.83}, "lowest_mixture_of_other_formulas": [{"formula": "Rb4Fe2S5", "space_group": "P-1", "share_of_atoms": 0.524, "formation_energy_eV_per_atom": -1.143, "structure_is_from": "the Materials Project"}, {"formula": "Rb9Fe2S7", "space_group": "P2_13", "share_of_atoms": 0.429, "formation_energy_eV_per_atom": -1.209, "structure_is_from": "the Materials Project"}, {"formula": "Rb2S2", "space_group": "P-62m", "share_of_atoms": 0.048, "formation_energy_eV_per_atom": -1.103, "structure_is_from": "the Materials Project"}], "energy_above_that_mixture_meV_per_atom": -22}, "structure": {"cell": {"a": 18.753, "b": 6.902, "c": 12.905}, "sites": [["Rb", "8f", 0, 0.1318, 0.1835], ["Rb", "16g", 0.1774, 0.1479, 0.8745], ["Fe", "8d", 0.4215, 0, 0], ["S", "8f", 0, 0.2199, 0.4326], ["S", "16g", 0.1465, 0.142, 0.6217]], "relaxed_in": "r²SCAN+rVV10", "before_relaxation": {"source": "a calculated one from the Materials Project", "space_group": "Cmce", "cell": {"a": 19.181, "b": 6.956, "c": 13.054}, "sites": [["Rb", "8f", 0, 0.1428, 0.1723], ["Rb", "16g", 0.1768, 0.1513, 0.8713], ["Fe", "8d", 0.4173, 0, 0], ["S", "8f", 0, 0.2054, 0.4248], ["S", "16g", 0.1491, 0.1519, 0.6161]]}}, "notes_on_the_results": {"notes": ["Through its 4 S, Fe shares an edge with 1 Fe. That count leaves out Rb."], "on_the_method": {"known_error": "On compounds with a large volume per atom in our tests, it missed measured formation enthalpies by 0.06 eV per atom and volumes by 1.7% on average. Its competing phases and elements may have used any of our builds. Put on one zero, their energies agreed within 0.13 meV per atom in nine of ten, but about one magnetic run in fifty ended in another state."}}, "run_times": {"relaxation_and_ground_state": ["The learned potential PET-OMat, first guess at the structure, which DFT may not use (28 atoms): 15 s on 4 vCPUs (AMD EPYC).", "r²SCAN+rVV10 single point, 20 runs: from 11 s (28 atoms, 24 k-points, light settings) to 65 s (56 atoms, 30 k-points, spin-polarised) on 16 vCPUs (AMD EPYC), summing to 9.8 min.", "r²SCAN+rVV10 relaxation, 2 runs (spin-polarised): 32 s (28 atoms, 24 k-points, 5 steps) and 40 s (56 atoms, 6 k-points, 6 steps) on 16 vCPUs (AMD EPYC).", "r²SCAN+rVV10 single point with band energies, 2 runs (56 atoms, 30 k-points, spin-polarised): 62 s (bands at 4 k-points) and 1.8 min (bands at 27 k-points) on 16 vCPUs (AMD EPYC).", "Together these used 3.7 vCPU-hours."]}}